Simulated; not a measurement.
{"formula": "CuAuS4", "space_group": "P2_1/m", "property": "electric field gradients and quadrupole couplings", "method": {"name": "r²SCAN", "program": "dft", "known_error": "These runs use's own PAW data, which differ from the ground state's."}, "notes": ["The gradients are for atoms at rest. Vzz is the tensor's principal value of largest size. A coupling is the size of eQVzz/h, for the isotope's tabulated quadrupole moment Q (Stone, IAEA, INDC(NDS)-0833, 2021). A site's number counts its element's sites in the structure's order.", "Spin–orbit coupling is left out, which can move the gradients at and beside Au. In our tests it moved some heavy elements' by next to nothing, and Bi's in Bi₂Se₃ by over half.", "The remaining notes are on the crystal's structure and ground state.", "r²SCAN puts Cu's and Ag's filled d levels too high, so such a compound's gap is typically 0.6 to 1.1 eV too narrow, and can close."], "caution": "Some of these results are doubtful; see the notes after them.", "structure": {"cell": {"a": 4.468, "b": 6.904, "c": 7.633, "beta": 94.31}, "sites": [["Cu", "2e", 0.4537, 0.25, 0.3418], ["Au", "2a", 0, 0, 0], ["S", "2e", 0.5873, 0.25, 0.6403], ["S", "2e", 0.6706, 0.25, 0.0782], ["S", "4f", 0.1287, 0.512, 0.3081]], "relaxed_in": "r²SCAN", "starting_structure": "a calculated one from the Open Quantum Materials Database"}, "values": {"sites": {"Cu": {"Vzz_1e21_V_per_m2": -2.74, "asymmetry": 0.13, "isotope": "63Cu", "quadrupole_coupling_size_MHz": 14.6, "highest_NQR_line_MHz": 7.3}, "Au": {"Vzz_1e21_V_per_m2": 25.0, "asymmetry": 0.18, "Vzz_axis": "at 88° to its shortest bond (to S)", "isotope": "197Au", "quadrupole_coupling_size_MHz": 330, "highest_NQR_line_MHz": 166}, "S1": {"Vzz_1e21_V_per_m2": -24.1, "asymmetry": 0.53, "isotope": "33S", "quadrupole_coupling_size_MHz": 40.4, "highest_NQR_line_MHz": 21.1}, "S2": {"Vzz_1e21_V_per_m2": -16.5, "asymmetry": 0.2, "isotope": "33S", "quadrupole_coupling_size_MHz": 27.7, "highest_NQR_line_MHz": 13.9}, "S3": {"Vzz_1e21_V_per_m2": 20.2, "asymmetry": 0.8, "isotope": "33S", "quadrupole_coupling_size_MHz": 33.9, "highest_NQR_line_MHz": 18.7}}}, "ground_state": {"method": "r²SCAN", "program": "dft", "energy_above_hull_meV_per_atom": 37, "magnetic_order": "none"}, "notes_on_the_results": {"notes": ["By Löwdin's projections in the DFT code, Au's d orbitals hold 9.40 electrons, and dxy + dx²−y² − (dxz + dyz)/2 − dz² is −0.41, with z along the axis of Vzz. These counts move charge from anions to cations, so they compare only between sites with like neighbours, and to about 0.03 electron. A positive imbalance makes Vzz more positive, but uneven p orbitals, which aren't counted, often outweigh it.", "The gradient at Au is less sure than the known error says. Those of linear gold(I) were 11 to 38% too small, and those of square-planar gold(III) up to 1.9 mm/s off, most of all where the measured one is near zero.", "Where the asymmetry is near 1, Vzz's sign and axis say little."]}, "run_times": {"this_property": ["r²SCAN single point with electric field gradients (12 atoms, 160 k-points): 33 s on 4 vCPUs (Intel Xeon).", "r²SCAN single point (12 atoms, 160 k-points): 41 s on 4 vCPUs (Intel Xeon).", "Together these used 4.9 vCPU-minutes."]}}